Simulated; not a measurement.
{"material": "amorphous In₃₇Hf₂₅Ga₂₀Zn₁₈ oxide", "nominal_atomic_percent": {"Ga": 7.89, "Hf": 9.86, "In": 14.6, "O": 60.55, "Zn": 7.1}, "how_its_cells_were_made": "The learned potential PET-MAD-S 1.6 cooled 6 melts of about 99 atoms (starting temperature 3900 to 4500 K) at 85 to 98 K/ps, with its pressure corrected to DFT's, to 45% of their starting temperature, and then to 300 K in a few ps. VASP, in r²SCAN+rVV10 without spin, then relaxed each glass's atoms and volume at 0 K. Springs kept the hot anions from pairing. So fast a quench leaves more disorder than a real glass has, and the composition may really crystallise or unmix.", "cell": "Number 5 of 6. One cell's values scatter about the glass's.", "atoms_in_the_cell": {"Ga": 8, "Hf": 10, "In": 14, "O": 60, "Zn": 7}, "structure": {"method": "A learned potential's quench, last relaxed in r²SCAN+rVV10 by our DFT code.", "cubic_cell_side_angstrom": 10.736, "positions_angstrom": {"Ga": [[9.4, 6.14, 7.95], [3.04, 7.99, 9.19], [6.28, 7.74, 4.93], [9.82, 5.82, 0.46], [6.44, 5.51, 2.1], [0.71, 9.58, 4.76], [8.6, 8.87, 6.27], [7.41, 5.05, 5.14]], "Hf": [[7.51, 8.15, 0.39], [8.69, 2.85, 2.77], [4.17, 5.9, 6.84], [5.86, 1.98, 5.37], [5.3, 10.59, 10.28], [6.97, 2.62, 10.72], [1.52, 4.88, 8.65], [2.56, 3.89, 4.46], [10.14, 2.36, 10.2], [7.95, 1.2, 7.79]], "In": [[4.81, 2.64, 2.46], [4.43, 5.54, 10.61], [2.0, 0.48, 2.1], [6.89, 10.2, 3.1], [4.32, 8.42, 1.67], [10.07, 9.39, 8.7], [6.96, 4.49, 8.17], [10.12, 4.06, 5.49], [2.16, 0.21, 9.9], [1.12, 7.11, 6.2], [0.54, 1.67, 7.14], [1.59, 3.75, 1.34], [4.11, 2.3, 7.97], [9.2, 7.32, 3.2]], "O": [[3.22, 7.36, 0.17], [9.33, 8.33, 10.29], [8.4, 2.98, 9.18], [9.42, 2.19, 6.46], [3.47, 10.31, 0.86], [6.1, 9.6, 1.21], [2.68, 8.42, 2.96], [5.36, 8.81, 3.67], [5.82, 6.91, 1.01], [2.46, 4.68, 10.42], [1.32, 8.99, 9.39], [7.31, 0.65, 5.88], [0.1, 6.94, 1.6], [5.69, 1.5, 0.96], [2.16, 9.11, 5.86], [7.25, 7.56, 6.52], [6.53, 6.17, 3.87], [8.25, 9.91, 7.77], [1.82, 5.0, 2.95], [4.38, 0.98, 6.35], [8.02, 8.74, 4.47], [1.23, 1.87, 0.37], [0.61, 0.14, 3.54], [2.7, 2.42, 2.69], [5.61, 1.05, 3.62], [6.31, 2.56, 7.39], [0.29, 7.79, 4.33], [4.8, 6.55, 8.69], [9.08, 5.5, 4.25], [9.98, 7.8, 7.2], [10.38, 3.11, 3.6], [4.44, 3.35, 4.59], [3.93, 9.57, 8.82], [3.98, 1.37, 9.73], [7.83, 6.25, 9.03], [7.27, 3.87, 1.66], [0.28, 5.35, 6.94], [10.23, 4.03, 0.83], [5.76, 4.01, 9.85], [8.5, 9.06, 2.0], [10.16, 10.16, 5.95], [8.5, 4.87, 6.76], [4.65, 7.65, 5.95], [6.41, 8.9, 9.63], [10.0, 0.78, 8.88], [1.35, 3.01, 5.72], [2.68, 5.72, 5.38], [7.41, 3.26, 4.43], [8.55, 0.86, 3.24], [2.14, 0.79, 7.88], [8.76, 1.8, 0.88], [5.89, 5.05, 6.37], [3.27, 4.17, 7.7], [0.55, 3.17, 8.7], [2.36, 6.78, 7.93], [6.8, 0.92, 9.46], [8.27, 6.35, 1.37], [0.52, 10.24, 0.88], [4.73, 4.64, 1.84], [10.56, 5.87, 9.48]], "Zn": [[0.48, 8.39, 0.41], [3.36, 10.22, 7.02], [3.61, 8.53, 4.62], [9.77, 10.58, 2.02], [9.13, 0.83, 5.05], [6.46, 7.61, 8.25], [1.59, 6.87, 2.88]]}}, "density": {"method": "The volume that VASP's r²SCAN+rVV10 gave after the learned potential's quench.", "known_error": "It was 4% from the measured density (root mean square) in 45 oxide glasses and dense films.", "g_per_cm3": 7.2}, "thermal_conductivity": {"method": "Calculated by the harmonic theory of Allen and Feldman, in r²SCAN+rVV10 without spin, by our plane-wave PAW DFT code. That relaxed the cell's atoms again at its volume, to 0.003 eV/Å, and found its force constants by perturbation theory, at 500 eV and Γ. They were interpolated to 4×4×4 wavevectors, with the long-ranged forces of the Born charges. A mode's diffusivity sums its couplings to the others by the heat flux, and we gave that sum's delta function a Gaussian's standard deviation of 1 meV, which is four spacings of the lower half of the modes. The modes have Bose–Einstein statistics, and the structure is frozen at every temperature. Anharmonicity, the long free paths of sound waves, any electrons' heat and a film's interfaces are left out.", "known_error": "It usually reads low, and it failed its check on films. For about 55 bulk oxide glasses at room temperature, it gave a median 0.8 of the measured value, and 0.65 to 1.1 for eight in ten. About a quarter of those were measured as diffusivities, which we multiplied by our own heat capacities. For 19 oxide and nitride films the median was 0.8 too, but that range was 0.5 to 1.6, and it predicted the changes between one laboratory's films no better than assuming none. In–Zn and In–Ga–Zn oxides read 0.45 to 0.75, and no oxide of Hf or Zr could be checked. Other temperatures are nearly unchecked, and the cold values can be much lower still, as Si₃N₄'s was at 100 K.", "at_300_k_w_per_m_k": 0.81, "along_x_y_and_z_at_300_k_w_per_m_k": [0.823, 0.748, 0.861], "by_temperature_w_per_m_k": {"100 K": 0.435, "150 K": 0.58, "200 K": 0.685, "250 K": 0.759, "300 K": 0.81, "400 K": 0.874, "500 K": 0.908, "600 K": 0.928}}, "dielectric_response": {"method": "Perturbation theory in r²SCAN+rVV10 by our DFT code, on a shifted 2×2×2 mesh, with the ions' part from the harmonic modes at Γ. One soft mode can dominate that part in a cell.", "known_error": "These weren't themselves checked against measurements. In 356 oxide cells both constants were a median 2% above those of a method in VASP, whose static constant erred by about 25% against measured oxides. That one was 1.6 to 1.8 times too high for five of nine films with much La or Zr, and only 0.4 to 0.6 of the four highest measured constants, those of Nb₂O₅, SrTa₂O₆, LaLuO₃ and a bismuth borate.", "electronic_dielectric_constant": 4.16, "static_dielectric_constant": 20.9, "mean_born_charges_e": {"Ga": 3.03, "Hf": 4.88, "In": 3.33, "O": -2.24, "Zn": 2.13}}, "run_times": ["r²SCAN+rVV10 relaxation, perturbation theory with a field and Allen–Feldman sums in our DFT code (99 atoms): 775 s on 16 vCPUs (AMD EPYC)."]}